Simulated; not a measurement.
{"formula": "SiSe2", "space_group": "Cmc2_1", "property": "orbital make-up of the electronic states", "method": {"name": "r²SCAN+rVV10, with Löwdin's projections of the states", "program": "our DFT code", "known_error": "In our tests on 61 crystals, our DFT code and VASP agreed within 0.05 eV on a centre and 1 point on a share nine times in ten, but another choice of orbitals often changes a share by 10 to 60% of itself, and typically moves a centre by 0.1 eV, or by 0.3 for an early metal's d and 0.7 for a metal's p."}, "notes": ["Our DFT code projects the states on free atoms' orbitals, made orthogonal by Löwdin's method, and our own script averages over energy, so counts and shares are approximate.", "A shell's centre is the mean energy of the middle 80% of its filled states, over all its element's atoms, and its marks are the means around their 10% and 90% points. Its count includes its share of the bonds, so a formally empty shell has one too.", "Energies are from the valence-band top, and states are counted down to −17 eV. A shell may have gaps between its marks, so its centre is a mean and needn't be a level. Weight in a distant band can pull a mark far out, and the centre too.", "The shares of the highest filled and the lowest empty state are means over any states that are degenerate with them. Those within 0.3 eV can differ, since a flatter band nearby can outweigh that state.", "These states are calculated without spin–orbit coupling, which would split Se 4p.", "The remaining notes are on the crystal's structure and ground state.", "The gap in r²SCAN+rVV10 is typically 20 to 30% too narrow, by our tests."], "caution": "Some of these results are doubtful; see the notes after them.", "values": {"filled_shells": {"Si 3p": {"electrons_per_atom": 2.3, "centre_eV": null, "lower_mark_eV": null, "upper_mark_eV": -3.0}, "Se 4p": {"electrons_per_atom": 4.4, "centre_eV": -3.13, "lower_mark_eV": -6.7, "upper_mark_eV": -1.0}}, "shares_within_0.3_eV_of_the_valence_band_top_percent": {"Se 4p": 97, "Si 3p": 1, "the rest": 2}, "shares_within_0.3_eV_of_the_conduction_band_bottom_percent": {"Si 3p": 30, "Se 4p": 27, "the rest": 43}, "shares_of_the_highest_filled_state_percent": {"Se 4p": 97, "Si 3p": 1, "the rest": 2}, "shares_of_the_lowest_empty_state_percent": {"Si 3p": 30, "Se 4p": 27, "the rest": 43}}, "structure": {"cell": {"a": 3.558, "b": 14.283, "c": 6.019}, "sites": [["Si", "4a", 0, 0.0758, 0], ["Se", "4a", 0, 0.0744, 0.3807], ["Se", "4a", 0, 0.3329, 0.3872]], "relaxed_in": "r²SCAN+rVV10", "starting_structure": "a calculated one from the Alexandria database"}, "ground_state": {"method": "r²SCAN+rVV10", "program": "our DFT code", "energy_above_hull_meV_per_atom": 50, "magnetic_order": "none"}, "notes_on_the_results": {"notes": ["Part of Si 3p lies far down, among the s bands, which pull its lower mark down to −13.8 eV, and can pull its centre too, which comes out at −6.50 eV, so neither is given as a value.", "The rest of the states lies in shells that aren't named, such as most elements' outer s, or in no orbital, as between the atoms. At the conduction-band bottom it is so large that the named shells are a poor description.", "The remaining notes are on the crystal's structure and ground state.", "The crystal's relaxation began in space group Cm with 6 atoms in the primitive cell, and ended within 0.03 Å of the higher symmetry of space group Cmc2_1.", "The crystal lies 50 meV per atom above another structure of this formula, one built by analogy with a form of SiS₂, in space group P2_1/c.", "Another structure of this formula, a measured one (COD 2107125) in space group Ibam, whose strongest bonds, judged by their lengths, form chains, lies 35 meV per atom below the crystal."]}, "run_times": {"this_property": ["Our DFT code, r²SCAN+rVV10 single point with density of states (6 atoms, 196 k-points, 2,304-point k-mesh for the density of states): 37 s on 16 vCPUs (AMD EPYC)."]}}